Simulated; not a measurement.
{"material": "amorphous Mg₁O₀.₇₃N₀.₁₈ on InAlAs₂", "family": "amorphous insulators on silicon, germanium and other cubic channels", "design": {"channel": "InAlAs2", "host": "Mg", "guest": null, "share": 0.3, "nitrogen": 0.2}, "what": "one periodic stack of amorphous Mg₁O₀.₇₃N₀.₁₈ and InAlAs₂(001), with two interfaces", "formula": "Al24In24Mg98As40N20O80", "method": "A stack is periodic, with two abrupt interfaces on InAlAs₂(001), and has no native oxide, interlayer, hydrogen or fixed charge. Both of the channel's faces end in Al and In. The insulator has just enough extra anions to take the electrons of the faces' cut bonds. The channel is an unstrained, ordered cell of eight atoms, and not a random alloy. The insulator was melted and quenched between the faces by the learned potential PET-MAD, with every mass set to 25 u, under restraints that keep the channel whole, its back bonds free of anions, the anions apart and the film unpolarised. Then r²SCAN relaxed it for up to about eight steps at one k-point, with the channel's inner planes held, and lined up the two sides by the potentials at their atoms. The insulator's edges are medians over 6 cells of the glass alone, which PET-MAD quenched and r²SCAN relaxed. They are from PBE0 with 1/ε∞ of exact exchange, in one snapshot of PET-MAD's zero-point and 300 K vibrations. The channel's edges are HSE06's at r²SCAN's lattice, with the valence edge raised as spin–orbit coupling raises r²SCAN's. The code is our DFT code, but for the channel's lattice and spin–orbit shift and the glass's ε∞, which are VASP's.", "check_against_measurements": {"summary": "This method failed its check, against internal photoemission from one group on 12 channels and photoemission from seven groups on silicon. Between channels, a change in the insulator's conduction edge over the channel's valence edge was 0.68 eV off (root mean square), where 0.5 was allowed and predicting no change gives 0.70. A change of insulator was 0.69 eV off for electrons, against 0.64, and 0.87 for holes, against 0.92. Without silica, both were about twice as far off as predicting no change. Against internal photoemission, the conduction edges of insulators other than silica lay 0.5 eV too low on silicon, on average, and 0.5 eV too high on germanium. Barriers for holes were 0.7 eV too high on average, and Al₂O₃'s and HfO₂'s on silicon 0.9 to 2.3 eV too high. Nine of the alloy channels weren't compared, SiGe among them. The channel's gap, which the barrier for electrons subtracts, is unchecked, as are the density, the permittivity and the bonds.", "properties": {}}, "caveats": ["The potential feels no long-range field, and it sets where the ions near the interface end up, and so the interface's dipole. Melting eight pairs again in r²SCAN moved their mean barriers by up to 0.7 eV, and the standard errors leave that out.", "A stack has a gap if r²SCAN gives it over 0.3 eV at its one k-point. The others are averaged in, and the mean is unsound if they are the majority.", "By our own rule, a cell is partly crystallised if its cations' strongest Bragg peak is over half a perfect crystal's. Glassy ones have 0.15 to 0.4 of it, and some lie between.", "The hybrid's gaps of these glasses can miss those of real films by about 2 eV either way. Silica's is 9.9 eV against a measured 8.9 (Afanas'ev and Stesmans, 2000)."], "this_stack": {"electron_barrier_ev": 1.183, "hole_barrier_ev": 1.274, "r2scan_gap_at_one_k_point_ev": 1.278}, "mean_of_all_stacks": {"electron_barrier_ev": 0.876, "hole_barrier_ev": 1.582, "percent_with_a_gap": 100.0}, "partly_crystallised": false, "strongest_bragg_peak_of_the_cations": 0.168, "mean_atom_of_the_channel_faces": {"bonds_to_insulator_anions": 1.938, "bonds_to_insulator_cations": 0.688, "bonds_along_the_face": 0.0, "share_with_under_four_bonds": 0.0}, "largest_force_left_ev_angstrom": 0.093, "quench_ps": 14.1, "structure_from_learned_potential": {"lattice_angstrom": [[11.771, 0.0, 0.0], [0.0, 11.771, 0.0], [0.0, 0.0, 34.138]], "sites_fractional": [["Al", 0.9933, 0.0009, 0.4212], ["In", 0.2926, 0.2819, 0.4304], ["Al", 0.9629, 0.5141, 0.4434], ["In", 0.2781, 0.772, 0.4295], ["Al", 0.4668, 0.0061, 0.4315], ["In", 0.7687, 0.2836, 0.4325], ["Al", 0.4885, 0.4799, 0.433], ["In", 0.7913, 0.7775, 0.436], ["As", 0.1011, 0.3755, 0.3999], ["As", 0.3863, 0.1368, 0.3834], ["As", 0.1213, 0.8725, 0.3858], ["As", 0.3849, 0.6195, 0.388], ["As", 0.6177, 0.3799, 0.3876], ["As", 0.8768, 0.138, 0.3861], ["As", 0.605, 0.8695, 0.3965], ["As", 0.8921, 0.6344, 0.3888], ["Al", 0.0036, 0.2564, 0.3462], ["In", 0.2524, 0.0032, 0.3436], ["Al", 0.0041, 0.751, 0.3439], ["In", 0.2396, 0.496, 0.3479], ["Al", 0.5064, 0.2553, 0.3431], ["In", 0.7396, 0.9955, 0.3477], ["Al", 0.5013, 0.7495, 0.3463], ["In", 0.7552, 0.5078, 0.3455], ["As", 0.1142, 0.125, 0.3017], ["As", 0.3858, 0.375, 0.3017], ["As", 0.1142, 0.625, 0.3017], ["As", 0.3858, 0.875, 0.3017], ["As", 0.6142, 0.125, 0.3017], ["As", 0.8858, 0.375, 0.3017], ["As", 0.6142, 0.625, 0.3017], ["As", 0.8858, 0.875, 0.3017], ["Al", 0.0, 0.0, 0.2586], ["In", 0.25, 0.25, 0.2586], ["Al", 0.0, 0.5, 0.2586], ["In", 0.25, 0.75, 0.2586], ["Al", 0.5, 0.0, 0.2586], ["In", 0.75, 0.25, 0.2586], ["Al", 0.5, 0.5, 0.2586], ["In", 0.75, 0.75, 0.2586], ["As", 0.1142, 0.375, 0.2155], ["As", 0.3858, 0.125, 0.2155], ["As", 0.1142, 0.875, 0.2155], ["As", 0.3858, 0.625, 0.2155], ["As", 0.6142, 0.375, 0.2155], ["As", 0.8858, 0.125, 0.2155], ["As", 0.6142, 0.875, 0.2155], ["As", 0.8858, 0.625, 0.2155], ["Al", 0.0, 0.25, 0.1724], ["In", 0.25, 0.0, 0.1724], ["Al", 0.0, 0.75, 0.1724], ["In", 0.25, 0.5, 0.1724], ["Al", 0.5, 0.25, 0.1724], ["In", 0.75, 0.0, 0.1724], ["Al", 0.5, 0.75, 0.1724], ["In", 0.75, 0.5, 0.1724], ["As", 0.1142, 0.125, 0.1293], ["As", 0.3858, 0.375, 0.1293], ["As", 0.1142, 0.625, 0.1293], ["As", 0.3858, 0.875, 0.1293], ["As", 0.6142, 0.125, 0.1293], ["As", 0.8858, 0.375, 0.1293], ["As", 0.6142, 0.625, 0.1293], ["As", 0.8858, 0.875, 0.1293], ["Al", 0.0041, 0.9959, 0.0871], ["In", 0.247, 0.2534, 0.085], ["Al", 0.0027, 0.5006, 0.0856], ["In", 0.2689, 0.7318, 0.0882], ["Al", 0.5115, 0.9904, 0.0874], ["In", 0.7525, 0.2415, 0.085], ["Al", 0.5032, 0.4983, 0.0854], ["In", 0.7464, 0.7523, 0.0851], ["As", 0.1101, 0.3791, 0.0392], ["As", 0.3969, 0.1196, 0.0495], ["As", 0.1357, 0.8677, 0.0507], ["As", 0.3999, 0.6186, 0.0376], ["As", 0.6119, 0.3749, 0.0389], ["As", 0.8783, 0.1021, 0.0432], ["As", 0.6175, 0.8729, 0.0392], ["As", 0.8877, 0.6334, 0.0391], ["Al", 0.9795, 0.2362, 0.0025], ["In", 0.3045, 0.955, 0.0119], ["Al", 0.0343, 0.7663, 0.0003], ["In", 0.2216, 0.539, 0.9974], ["Al", 0.501, 0.2172, 0.9978], ["In", 0.7284, 0.0111, 0.9906], ["Al", 0.5146, 0.7534, 0.9885], ["In", 0.809, 0.4404, 0.0096], ["Mg", 0.156, 0.8168, 0.8712], ["O", 0.0303, 0.5841, 0.4824], ["Mg", 0.5538, 0.3011, 0.8777], ["O", 0.1527, 0.549, 0.8021], ["O", 0.8094, 0.9083, 0.6927], ["Mg", 0.6424, 0.2738, 0.6174], ["O", 0.9737, 0.6976, 0.6472], ["O", 0.6614, 0.8218, 0.8523], ["Mg", 0.0745, 0.7025, 0.7023], ["O", 0.3468, 0.9291, 0.4478], ["Mg", 0.9733, 0.9065, 0.6736], ["Mg", 0.4156, 0.049, 0.7641], ["O", 0.009, 0.3184, 0.5199], ["Mg", 0.6959, 0.9272, 0.5892], ["Mg", 0.5953, 0.6991, 0.5587], ["Mg", 0.0964, 0.728, 0.5025], ["O", 0.4444, 0.9467, 0.8148], ["O", 0.5752, 0.4397, 0.6163], ["Mg", 0.0234, 0.6191, 0.9245], ["Mg", 0.3198, 0.2191, 0.7202], ["Mg", 0.4303, 0.3808, 0.6416], ["O", 0.2628, 0.706, 0.4881], ["Mg", 0.5567, 0.5989, 0.6441], ["Mg", 0.6266, 0.6627, 0.8321], ["Mg", 0.8376, 0.3315, 0.5221], ["N", 0.377, 0.4557, 0.7801], ["Mg", 0.5338, 0.2433, 0.4844], ["Mg", 0.4703, 0.8773, 0.6086], ["Mg", 0.8854, 0.7982, 0.6063], ["Mg", 0.0898, 0.0813, 0.6351], ["Mg", 0.0787, 0.2317, 0.4772], ["O", 0.1066, 0.8948, 0.51], ["O", 0.3177, 0.503, 0.628], ["O", 0.848, 0.5087, 0.5371], ["O", 0.9796, 0.1865, 0.8856], ["O", 0.0948, 0.5164, 0.5806], ["Mg", 0.0869, 0.9156, 0.7688], ["O", 0.9058, 0.9077, 0.4469], ["N", 0.778, 0.2526, 0.5747], ["Mg", 0.4679, 0.827, 0.8644], ["Mg", 0.8362, 0.827, 0.8363], ["Mg", 0.6707, 0.5417, 0.7171], ["N", 0.7629, 0.9709, 0.9299], ["O", 0.5897, 0.8484, 0.7235], ["O", 0.9925, 0.8849, 0.9753], ["Mg", 0.836, 0.0932, 0.8889], ["N", 0.0226, 0.0778, 0.7777], ["N", 0.9732, 0.455, 0.8874], ["O", 0.3522, 0.3657, 0.6934], ["O", 0.4893, 0.9854, 0.894], ["Mg", 0.3589, 0.1205, 0.6532], ["Mg", 0.0483, 0.6732, 0.7978], ["O", 0.0695, 0.931, 0.9018], ["O", 0.3215, 0.9916, 0.5253], ["O", 0.8449, 0.9639, 0.611], ["Mg", 0.3846, 0.0636, 0.8551], ["O", 0.8926, 0.9773, 0.852], ["Mg", 0.614, 0.0714, 0.9175], ["N", 0.4123, 0.3758, 0.4629], ["Mg", 0.8382, 0.6919, 0.5364], ["O", 0.3259, 0.5333, 0.9464], ["Mg", 0.3526, 0.6231, 0.5873], ["O", 0.8497, 0.3171, 0.8168], ["N", 0.879, 0.3198, 0.9724], ["O", 0.2399, 0.2025, 0.4849], ["Mg", 0.7449, 0.4724, 0.5823], ["O", 0.7417, 0.763, 0.5789], ["Mg", 0.3329, 0.316, 0.5202], ["N", 0.3543, 0.0142, 0.6062], ["O", 0.9621, 0.0755, 0.6708], ["Mg", 0.9209, 0.8749, 0.9232], ["O", 0.2396, 0.266, 0.5683], ["Mg", 0.5775, 0.5689, 0.9039], ["O", 0.377, 0.7322, 0.7624], ["O", 0.0585, 0.0748, 0.4601], ["Mg", 0.3676, 0.5638, 0.4944], ["Mg", 0.9583, 0.9742, 0.496], ["O", 0.601, 0.9146, 0.6401], ["Mg", 0.6854, 0.8113, 0.6755], ["Mg", 0.0528, 0.0476, 0.8612], ["Mg", 0.7932, 0.3725, 0.8736], ["O", 0.6985, 0.6488, 0.669], ["Mg", 0.3192, 0.6627, 0.9033], ["Mg", 0.4595, 0.4463, 0.7288], ["Mg", 0.0752, 0.251, 0.5681], ["O", 0.3443, 0.8613, 0.6747], ["Mg", 0.335, 0.3953, 0.9113], ["O", 0.4095, 0.2309, 0.8604], ["Mg", 0.9915, 0.3191, 0.8506], ["N", 0.669, 0.6128, 0.775], ["O", 0.0755, 0.1721, 0.9709], ["N", 0.6079, 0.6895, 0.9517], ["O", 0.2415, 0.7578, 0.5817], ["O", 0.9863, 0.753, 0.5596], ["O", 0.0904, 0.8692, 0.7129], ["O", 0.0849, 0.4552, 0.677], ["O", 0.1516, 0.6564, 0.8897], ["Mg", 0.0286, 0.3001, 0.9263], ["Mg", 0.3611, 0.7182, 0.703], ["O", 0.5964, 0.3329, 0.8208], ["Mg", 0.8579, 0.2858, 0.6273], ["Mg", 0.4972, 0.9442, 0.6875], ["N", 0.3547, 0.4914, 0.5455], ["Mg", 0.3066, 0.8493, 0.7943], ["Mg", 0.2523, 0.092, 0.5644], ["O", 0.7047, 0.26, 0.4896], ["N", 0.8637, 0.7097, 0.9173], ["Mg", 0.276, 0.5971, 0.7641], ["Mg", 0.2457, 0.4929, 0.6789], ["N", 0.7381, 0.7087, 0.4886], ["O", 0.71, 0.5228, 0.862], ["Mg", 0.0774, 0.906, 0.567], ["Mg", 0.6963, 0.8142, 0.9111], ["Mg", 0.4611, 0.4519, 0.9707], ["Mg", 0.7272, 0.9321, 0.7435], ["O", 0.0956, 0.6503, 0.9764], ["O", 0.0896, 0.9048, 0.6261], ["Mg", 0.7098, 0.2104, 0.8182], ["Mg", 0.2205, 0.0201, 0.4806], ["O", 0.5141, 0.4188, 0.9171], ["Mg", 0.2415, 0.4302, 0.5827], ["O", 0.3899, 0.2959, 0.9758], ["Mg", 0.4775, 0.1333, 0.5821], ["N", 0.7336, 0.2135, 0.6652], ["Mg", 0.8466, 0.5836, 0.663], ["O", 0.2785, 0.4336, 0.8584], ["Mg", 0.0906, 0.6803, 0.5982], ["O", 0.4024, 0.8442, 0.9758], ["Mg", 0.9758, 0.2462, 0.7807], ["Mg", 0.8629, 0.5933, 0.8713], ["O", 0.5926, 0.0283, 0.5589], ["Mg", 0.441, 0.3012, 0.8039], ["O", 0.0718, 0.0823, 0.574], ["O", 0.8461, 0.4308, 0.4597], ["Mg", 0.7317, 0.2516, 0.9484], ["Mg", 0.3982, 0.5305, 0.8327], ["Mg", 0.2527, 0.8796, 0.6252], ["Mg", 0.0156, 0.4524, 0.6249], ["O", 0.8364, 0.8558, 0.7789], ["Mg", 0.1907, 0.1199, 0.7934], ["Mg", 0.8923, 0.0893, 0.5761], ["O", 0.4878, 0.2599, 0.5407], ["Mg", 0.8335, 0.6868, 0.7697], ["O", 0.8528, 0.459, 0.6257], ["Mg", 0.0312, 0.1169, 0.7192], ["O", 0.2618, 0.0343, 0.9577], ["Mg", 0.87, 0.0165, 0.7963], ["O", 0.4856, 0.2243, 0.6321], ["Mg", 0.6137, 0.9604, 0.8212], ["Mg", 0.7167, 0.5381, 0.495], ["Mg", 0.7738, 0.6705, 0.9654], ["O", 0.4894, 0.7062, 0.6047], ["O", 0.2173, 0.0833, 0.8495], ["Mg", 0.2354, 0.9662, 0.7057], ["O", 0.1431, 0.8111, 0.8109], ["O", 0.2556, 0.9783, 0.7627], ["N", 0.613, 0.1472, 0.9723], ["O", 0.0266, 0.2812, 0.6226], ["N", 0.4463, 0.097, 0.7073], ["Mg", 0.5727, 0.738, 0.4775], ["O", 0.5264, 0.0765, 0.4714], ["O", 0.2247, 0.6294, 0.7094], ["Mg", 0.2257, 0.4004, 0.8003], ["Mg", 0.0123, 0.4882, 0.5302], ["Mg", 0.3629, 0.9319, 0.9285], ["N", 0.4735, 0.6499, 0.8646], ["Mg", 0.9836, 0.4708, 0.7246], ["O", 0.1165, 0.2853, 0.8155], ["O", 0.3348, 0.1976, 0.7778], ["Mg", 0.2353, 0.247, 0.8635], ["Mg", 0.2455, 0.2037, 0.9617], ["Mg", 0.5732, 0.2094, 0.6922], ["O", 0.491, 0.8033, 0.5234], ["O", 0.5255, 0.5836, 0.4673], ["O", 0.6292, 0.5383, 0.5452], ["Mg", 0.0948, 0.0067, 0.9525], ["O", 0.8262, 0.4832, 0.7101], ["O", 0.8427, 0.0413, 0.5263], ["O", 0.3153, 0.8279, 0.8881], ["Mg", 0.5398, 0.7075, 0.75], ["N", 0.1927, 0.1406, 0.6845], ["Mg", 0.5119, 0.4293, 0.5581], ["Mg", 0.7717, 0.3288, 0.7062], ["O", 0.9008, 0.6769, 0.8248], ["O", 0.2009, 0.2958, 0.9174], ["Mg", 0.4883, 0.9761, 0.5166], ["Mg", 0.1308, 0.5185, 0.8604], ["Mg", 0.0907, 0.2879, 0.6772], ["Mg", 0.3136, 0.8228, 0.5286], ["O", 0.6094, 0.3721, 0.7197], ["O", 0.9821, 0.6358, 0.7446], ["N", 0.7075, 0.2194, 0.8891], ["Mg", 0.7063, 0.1356, 0.5322], ["N", 0.7028, 0.0645, 0.7876], ["O", 0.4912, 0.5998, 0.7015], ["Mg", 0.6899, 0.4589, 0.8033], ["Mg", 0.7997, 0.0517, 0.6612], ["O", 0.9862, 0.2928, 0.7264]]}, "structure_after_r2scan": {"lattice_angstrom": [[11.771, 0.0, 0.0], [0.0, 11.771, 0.0], [0.0, 0.0, 34.138]], "sites_fractional": [["Al", 0.9885, 0.9998, 0.4195], ["In", 0.2855, 0.2782, 0.4299], ["Al", 0.9577, 0.5135, 0.442], ["In", 0.2747, 0.7706, 0.4291], ["Al", 0.4629, 0.005, 0.4313], ["In", 0.764, 0.2838, 0.4326], ["Al", 0.4817, 0.4774, 0.4321], ["In", 0.7848, 0.776, 0.4344], ["As", 0.0988, 0.3762, 0.3983], ["As", 0.3837, 0.1355, 0.3831], ["As", 0.1186, 0.8705, 0.3855], ["As", 0.3826, 0.6202, 0.3871], ["As", 0.6137, 0.3787, 0.3872], ["As", 0.8736, 0.1407, 0.3858], ["As", 0.602, 0.8707, 0.3951], ["As", 0.8888, 0.6342, 0.3876], ["Al", 0.0024, 0.2557, 0.346], ["In", 0.2507, 0.0011, 0.3438], ["Al", 0.0022, 0.7496, 0.3436], ["In", 0.2384, 0.4951, 0.3477], ["Al", 0.5044, 0.2535, 0.3432], ["In", 0.739, 0.9953, 0.3478], ["Al", 0.5002, 0.7491, 0.3461], ["In", 0.753, 0.5055, 0.3456], ["As", 0.1142, 0.125, 0.3017], ["As", 0.3858, 0.375, 0.3017], ["As", 0.1142, 0.625, 0.3017], ["As", 0.3858, 0.875, 0.3017], ["As", 0.6142, 0.125, 0.3017], ["As", 0.8858, 0.375, 0.3017], ["As", 0.6142, 0.625, 0.3017], ["As", 0.8858, 0.875, 0.3017], ["Al", 0.0, 0.0, 0.2586], ["In", 0.25, 0.25, 0.2586], ["Al", 0.0, 0.5, 0.2586], ["In", 0.25, 0.75, 0.2586], ["Al", 0.5, 0.0, 0.2586], ["In", 0.75, 0.25, 0.2586], ["Al", 0.5, 0.5, 0.2586], ["In", 0.75, 0.75, 0.2586], ["As", 0.1142, 0.375, 0.2155], ["As", 0.3858, 0.125, 0.2155], ["As", 0.1142, 0.875, 0.2155], ["As", 0.3858, 0.625, 0.2155], ["As", 0.6142, 0.375, 0.2155], ["As", 0.8858, 0.125, 0.2155], ["As", 0.6142, 0.875, 0.2155], ["As", 0.8858, 0.625, 0.2155], ["Al", 0.0, 0.25, 0.1724], ["In", 0.25, 0.0, 0.1724], ["Al", 0.0, 0.75, 0.1724], ["In", 0.25, 0.5, 0.1724], ["Al", 0.5, 0.25, 0.1724], ["In", 0.75, 0.0, 0.1724], ["Al", 0.5, 0.75, 0.1724], ["In", 0.75, 0.5, 0.1724], ["As", 0.1142, 0.125, 0.1293], ["As", 0.3858, 0.375, 0.1293], ["As", 0.1142, 0.625, 0.1293], ["As", 0.3858, 0.875, 0.1293], ["As", 0.6142, 0.125, 0.1293], ["As", 0.8858, 0.375, 0.1293], ["As", 0.6142, 0.625, 0.1293], ["As", 0.8858, 0.875, 0.1293], ["Al", 0.004, 0.9958, 0.0867], ["In", 0.2463, 0.2539, 0.0852], ["Al", 0.0036, 0.4994, 0.0853], ["In", 0.2672, 0.7335, 0.0879], ["Al", 0.51, 0.9913, 0.0872], ["In", 0.7536, 0.2402, 0.0851], ["Al", 0.5029, 0.498, 0.0849], ["In", 0.7477, 0.7508, 0.0847], ["As", 0.1099, 0.3773, 0.0386], ["As", 0.3949, 0.1207, 0.0493], ["As", 0.134, 0.8682, 0.0497], ["As", 0.3983, 0.6192, 0.0375], ["As", 0.6105, 0.3709, 0.0392], ["As", 0.8772, 0.1011, 0.0426], ["As", 0.616, 0.8718, 0.0394], ["As", 0.8886, 0.6314, 0.0389], ["Al", 0.9778, 0.2356, 0.0018], ["In", 0.3055, 0.954, 0.0118], ["Al", 0.0306, 0.7641, 0.0001], ["In", 0.2201, 0.5394, 0.9968], ["Al", 0.4995, 0.2147, 0.997], ["In", 0.7271, 0.0085, 0.99], ["Al", 0.515, 0.7516, 0.9882], ["In", 0.8067, 0.4369, 0.0098], ["Mg", 0.1539, 0.8147, 0.8711], ["O", 0.0244, 0.5806, 0.4816], ["Mg", 0.5511, 0.2991, 0.8772], ["O", 0.1488, 0.5474, 0.8011], ["O", 0.8049, 0.9065, 0.692], ["Mg", 0.6373, 0.2702, 0.6157], ["O", 0.9677, 0.6948, 0.6464], ["O", 0.659, 0.8183, 0.8518], ["Mg", 0.0708, 0.7007, 0.7015], ["O", 0.3415, 0.9285, 0.446], ["Mg", 0.9686, 0.9049, 0.6734], ["Mg", 0.4094, 0.0512, 0.7642], ["O", 0.9998, 0.3158, 0.5193], ["Mg", 0.6821, 0.9246, 0.5902], ["Mg", 0.5826, 0.6992, 0.5597], ["Mg", 0.0908, 0.7239, 0.5012], ["O", 0.4413, 0.9459, 0.8145], ["O", 0.5706, 0.4394, 0.6149], ["Mg", 0.0211, 0.617, 0.924], ["Mg", 0.3135, 0.2197, 0.7193], ["Mg", 0.4247, 0.379, 0.6403], ["O", 0.2572, 0.7046, 0.487], ["Mg", 0.5507, 0.5972, 0.6445], ["Mg", 0.6241, 0.6581, 0.832], ["Mg", 0.8282, 0.3276, 0.5241], ["N", 0.3737, 0.4553, 0.7794], ["Mg", 0.5266, 0.2414, 0.484], ["Mg", 0.4531, 0.8707, 0.6164], ["Mg", 0.877, 0.7989, 0.6059], ["Mg", 0.0824, 0.0799, 0.6339], ["Mg", 0.0705, 0.2263, 0.4779], ["O", 0.0979, 0.8901, 0.5083], ["O", 0.3095, 0.4988, 0.6268], ["O", 0.8381, 0.5053, 0.5366], ["O", 0.9758, 0.1851, 0.8848], ["O", 0.086, 0.5156, 0.5793], ["Mg", 0.0855, 0.9148, 0.7675], ["O", 0.8991, 0.9066, 0.4438], ["N", 0.7728, 0.2411, 0.574], ["Mg", 0.4653, 0.8241, 0.8644], ["Mg", 0.8346, 0.8233, 0.8361], ["Mg", 0.6672, 0.5382, 0.7171], ["N", 0.7613, 0.969, 0.9292], ["O", 0.5879, 0.846, 0.7244], ["O", 0.988, 0.8829, 0.9754], ["Mg", 0.8337, 0.091, 0.8885], ["N", 0.0182, 0.0758, 0.7761], ["N", 0.9711, 0.4528, 0.8867], ["O", 0.3485, 0.3649, 0.6924], ["O", 0.4866, 0.9824, 0.8939], ["Mg", 0.3532, 0.1197, 0.6525], ["Mg", 0.0455, 0.6724, 0.7969], ["O", 0.0687, 0.9286, 0.9024], ["O", 0.3132, 0.9876, 0.5243], ["O", 0.8331, 0.9631, 0.6097], ["Mg", 0.381, 0.0611, 0.8552], ["O", 0.8917, 0.9738, 0.8519], ["Mg", 0.6116, 0.0693, 0.9169], ["N", 0.4065, 0.3721, 0.4615], ["Mg", 0.8283, 0.6935, 0.5358], ["O", 0.3224, 0.5316, 0.9458], ["Mg", 0.3437, 0.6198, 0.5871], ["O", 0.8442, 0.3184, 0.8157], ["N", 0.8769, 0.3188, 0.9715], ["O", 0.2325, 0.2006, 0.4838], ["Mg", 0.7335, 0.4819, 0.5827], ["O", 0.7316, 0.7599, 0.5787], ["Mg", 0.3254, 0.3153, 0.5195], ["N", 0.343, 0.0131, 0.6057], ["O", 0.9563, 0.0733, 0.6701], ["Mg", 0.9186, 0.8729, 0.9231], ["O", 0.2303, 0.2644, 0.5666], ["Mg", 0.5735, 0.5681, 0.9037], ["O", 0.3732, 0.7328, 0.7613], ["O", 0.053, 0.0712, 0.4589], ["Mg", 0.3613, 0.5639, 0.4936], ["Mg", 0.9508, 0.9687, 0.4936], ["O", 0.5931, 0.912, 0.6413], ["Mg", 0.6809, 0.8088, 0.6759], ["Mg", 0.051, 0.0452, 0.8621], ["Mg", 0.7904, 0.3711, 0.8742], ["O", 0.6937, 0.6467, 0.6686], ["Mg", 0.3157, 0.6597, 0.9026], ["Mg", 0.4554, 0.4448, 0.7281], ["Mg", 0.0663, 0.2489, 0.5676], ["O", 0.3457, 0.8584, 0.6714], ["Mg", 0.3313, 0.3934, 0.9106], ["O", 0.4071, 0.2281, 0.8597], ["Mg", 0.9868, 0.3171, 0.8497], ["N", 0.6656, 0.6086, 0.7748], ["O", 0.0727, 0.1699, 0.9702], ["N", 0.6077, 0.6887, 0.9509], ["O", 0.2326, 0.7542, 0.581], ["O", 0.9759, 0.7522, 0.5589], ["O", 0.0902, 0.8678, 0.7114], ["O", 0.0794, 0.4546, 0.6763], ["O", 0.1486, 0.6539, 0.8889], ["Mg", 0.0264, 0.2991, 0.9256], ["Mg", 0.3573, 0.7173, 0.7021], ["O", 0.5931, 0.331, 0.8203], ["Mg", 0.8509, 0.2847, 0.626], ["Mg", 0.4976, 0.9453, 0.6898], ["N", 0.3466, 0.4899, 0.5444], ["Mg", 0.304, 0.8495, 0.7937], ["Mg", 0.2442, 0.0901, 0.5633], ["O", 0.6981, 0.2597, 0.4891], ["N", 0.862, 0.708, 0.9164], ["Mg", 0.2733, 0.5967, 0.7637], ["Mg", 0.2405, 0.4911, 0.6782], ["N", 0.7348, 0.7063, 0.4868], ["O", 0.7075, 0.5206, 0.8621], ["Mg", 0.0653, 0.9056, 0.5652], ["Mg", 0.6947, 0.812, 0.9108], ["Mg", 0.4568, 0.4484, 0.97], ["Mg", 0.7262, 0.9307, 0.7435], ["O", 0.0935, 0.6495, 0.9758], ["O", 0.0776, 0.9029, 0.6241], ["Mg", 0.7063, 0.2078, 0.8183], ["Mg", 0.2142, 0.016, 0.4794], ["O", 0.5101, 0.4177, 0.9163], ["Mg", 0.2321, 0.4281, 0.5814], ["O", 0.3884, 0.2922, 0.9747], ["Mg", 0.4698, 0.1296, 0.5814], ["N", 0.7279, 0.2128, 0.664], ["Mg", 0.8415, 0.5812, 0.6627], ["O", 0.2742, 0.4301, 0.8575], ["Mg", 0.0805, 0.6787, 0.5971], ["O", 0.4033, 0.8435, 0.9759], ["Mg", 0.9704, 0.244, 0.7796], ["Mg", 0.8608, 0.5908, 0.8709], ["O", 0.5859, 0.0271, 0.5579], ["Mg", 0.4379, 0.3006, 0.8031], ["O", 0.0633, 0.0805, 0.5723], ["O", 0.8399, 0.4319, 0.4574], ["Mg", 0.7309, 0.2475, 0.9484], ["Mg", 0.3953, 0.5266, 0.8324], ["Mg", 0.2391, 0.8784, 0.6237], ["Mg", 0.0091, 0.4521, 0.6242], ["O", 0.8345, 0.8526, 0.7787], ["Mg", 0.1847, 0.1194, 0.793], ["Mg", 0.8812, 0.0866, 0.5745], ["O", 0.4799, 0.2586, 0.5401], ["Mg", 0.8295, 0.6837, 0.7695], ["O", 0.8458, 0.4586, 0.6242], ["Mg", 0.027, 0.1154, 0.718], ["O", 0.2601, 0.032, 0.9578], ["Mg", 0.8685, 0.0133, 0.7964], ["O", 0.4797, 0.2227, 0.6309], ["Mg", 0.611, 0.9562, 0.8201], ["Mg", 0.7131, 0.5356, 0.4941], ["Mg", 0.7735, 0.6671, 0.9645], ["O", 0.479, 0.703, 0.6058], ["O", 0.2136, 0.0818, 0.8488], ["Mg", 0.2345, 0.9677, 0.7047], ["O", 0.1407, 0.8105, 0.8102], ["O", 0.2524, 0.9778, 0.7619], ["N", 0.6117, 0.1443, 0.9718], ["O", 0.0199, 0.281, 0.6218], ["N", 0.4402, 0.0966, 0.7069], ["Mg", 0.5687, 0.7326, 0.4779], ["O", 0.521, 0.0733, 0.4717], ["O", 0.2213, 0.628, 0.7085], ["Mg", 0.2218, 0.3986, 0.799], ["Mg", 0.002, 0.4861, 0.5294], ["Mg", 0.3611, 0.929, 0.9285], ["N", 0.4697, 0.6474, 0.8638], ["Mg", 0.9797, 0.4698, 0.7241], ["O", 0.1111, 0.2841, 0.8142], ["O", 0.3286, 0.1992, 0.7772], ["Mg", 0.2328, 0.2458, 0.8627], ["Mg", 0.2433, 0.2014, 0.9614], ["Mg", 0.5676, 0.2104, 0.6914], ["O", 0.4834, 0.7988, 0.5221], ["O", 0.5174, 0.581, 0.4663], ["O", 0.6194, 0.5411, 0.5437], ["Mg", 0.0924, 0.0039, 0.9535], ["O", 0.8226, 0.4804, 0.7092], ["O", 0.8374, 0.0375, 0.5239], ["O", 0.3128, 0.8253, 0.8882], ["Mg", 0.5363, 0.7047, 0.7502], ["N", 0.187, 0.1394, 0.6834], ["Mg", 0.504, 0.4289, 0.5568], ["Mg", 0.7685, 0.3253, 0.706], ["O", 0.899, 0.6735, 0.8243], ["O", 0.1985, 0.2925, 0.9169], ["Mg", 0.4806, 0.9721, 0.5169], ["Mg", 0.1268, 0.5162, 0.8595], ["Mg", 0.0837, 0.2867, 0.6761], ["Mg", 0.3071, 0.8189, 0.5287], ["O", 0.6048, 0.3705, 0.7189], ["O", 0.9784, 0.6348, 0.7437], ["N", 0.7054, 0.2171, 0.8887], ["Mg", 0.6996, 0.1292, 0.5302], ["N", 0.7013, 0.0621, 0.7874], ["O", 0.4864, 0.5986, 0.7011], ["Mg", 0.6922, 0.4537, 0.8031], ["Mg", 0.7943, 0.0513, 0.6605], ["O", 0.9798, 0.2913, 0.7253]]}, "definitions": "The barrier for holes is the channel's valence edge less the insulator's, and that for electrons is the insulator's conduction edge less the channel's. By our own rule, the glass's valence edge passes over one filled level for every 20 anions, which in oxides usually puts it 0.2 to 0.7 eV under the highest, and with nitrogen can put it further. Its conduction edge passes over up to as many empty levels that are spread over fewer than ten atoms.", "run_times": ["r²SCAN and HSE06 on the channel's crystal in our DFT code (8 atoms): 322 s on 16 vCPUs (Intel Xeon).", "melt, quench and vibrations of the glass with PET-MAD, 6 runs (136 atoms): 2,658 to 3,147 s each on 4 vCPUs (AMD EPYC).", "r²SCAN relaxation of the glass in our DFT code, 6 runs (136 atoms): 67 to 724 s each on 16 vCPUs (AMD EPYC, Intel Xeon).", "levels of the glass in our DFT code, once with HSE06 and twice with dielectric-dependent PBE0, 6 runs (136 atoms): 313 to 885 s each on 16 vCPUs (AMD EPYC, Intel Xeon).", "melt and quench of the insulator on the channel with PET-MAD, 10 runs (286 atoms): 652 to 2,555 s each on 16 vCPUs (AMD EPYC, Intel Xeon).", "r²SCAN relaxation of the stack in our DFT code, 10 runs (286 atoms): 319 to 867 s each on 16 vCPUs (AMD EPYC, Intel Xeon)."]}